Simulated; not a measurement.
{"material": "HfCo₂ on GaP(001)", "family": "metallic compounds on III–V and II–VI semiconductors", "design": {"semiconductor": "GaP", "face": "(001)", "contact": "HfCo2"}, "method": "Our DFT code. The contact is strained by up to 7% to fit the semiconductor's face, in up to eight orientations. For each, the learned potential PET-MAD searches where the two crystals end and how their outer atoms lie. Cells are ranked by its interface energy plus its energy for straining 1 nm of the contact. The lowest four, of those within 0.4 J/m² of the lowest, are relaxed in r²SCAN with PAW at 480 eV. Each alternates semiconductor and contact, with no vacuum and two interfaces, which are searched separately. Unless the face is polar, its barrier is the mean of the two. The electrostatic potential in the semiconductor's middle places the bulk's HSE06 band edges against r²SCAN's Fermi level, and the result is the mean over the cells. A cell's k-mesh is shifted to leave out the zone's centre and its other high-symmetry points, so that r²SCAN's narrow gap holds the Fermi level back less. VASP supplied the edges' small steps from the k-mesh to the true extrema, and the valence edge's rise by spin–orbit coupling.", "check_against_measurements": {"summary": "This method failed its comparison with measurements on such contacts. Against 47 published barriers of cleanly laid contacts on III–V crystals, nearly all pure metals and two on an antimony-covered face, it was 0.30 eV off (root mean square), and 0.19 eV too low on average. The difference between two contacts on one crystal was 0.22 eV off, which is worse than the 0.17 eV of predicting none, though the difference between two semiconductors under one metal did beat that. These compounds, the ordered alloys and interface energies are unchecked. So these values are this method's, and aren't known to be a real contact's.", "properties": {}}, "no_result": "1 of its 1 cells gave no result, as their electrons didn't reach self-consistency, their distances or energies were impossible, or their runs were lost.", "run_times": ["structure search with the learned potential PET-MAD (256 atoms): 1,535 s on 16 vCPUs (Intel Xeon).", "r²SCAN relaxation in our DFT code (256 atoms): 14,345 s on 60 vCPUs (AMD EPYC).", "a step, with no result as it stopped with an error, 2 runs: 7 s each on 60 vCPUs (AMD EPYC)."]}